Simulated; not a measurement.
{"formula": "Fe3OF5", "space_group": "Cmmm", "property": "band gap and magnetic moments under pressure", "method": {"name": "r²SCAN+U (U = 2.5 eV on Fe), from cells of slightly less and more volume with the shape and atoms relaxed, at 0 K", "program": "dft", "known_error": "In our tests of r²SCAN on nine mostly stiff crystals without moments, the gap's dE/d ln V was on average 1.0 eV from the measured one and its dE/dP 7 meV per GPa, though a soft crystal's error per GPa can be many times that, and those tests say nothing of a magnet's slopes."}, "notes": ["The remaining notes are on the crystal's structure and ground state.", "In our tests on five chlorides and bromides, the gap in r²SCAN with a U was up to 1.5 eV too narrow. We have tested no fluoride, whose gap may be several eV too narrow.", "r²SCAN+U can choose the wrong magnetic order, or give one to a crystal that really has none."], "caution": "Some of these results are doubtful; see the notes after them.", "structure": {"cell": {"a": 6.766, "b": 19.919, "c": 3.153}, "sites": [["Fe", "2a", 0, 0, 0], ["Fe", "2c", 0.5, 0, 0.5], ["Fe", "4i", 0, 0.3292, 0], ["Fe", "4j", 0, 0.152, 0.5], ["O", "4i", 0, 0.1006, 0], ["F", "4h", 0.2093, 0, 0.5], ["F", "4i", 0, 0.229, 0], ["F", "4i", 0, 0.4288, 0], ["F", "8q", 0.2094, 0.3292, 0.5]], "relaxed_in": "r²SCAN+U (U = 2.5 eV on Fe)", "starting_structure": "a calculated one from the Alexandria database"}, "values": {"gap_slope_with_pressure_meV_per_GPa": -6.9, "gap_slope_with_log_volume_eV": 0.85, "least_direct_gap_slope_with_log_volume_eV": 0.94, "log_moment_slope_with_log_volume": 0.06, "hydrostatic_bulk_modulus_GPa": 122}, "ground_state": {"method": "r²SCAN+U", "program": "dft", "energy_above_hull_meV_per_atom": 26, "band_gap_eV": 1.01, "magnetic_order": "antiferromagnetic"}, "notes_on_the_results": {"notes": ["With 2% less and more volume (steps of 0.02 in ln V), and the shape and atoms relaxed, in the same magnetic order, the pressure changes by +2.55 and −2.33 GPa, which is a bulk modulus of 122 GPa. Each 1% of volume changes a by 0.42%, b by 0.36% and c by 0.23%.", "The r²SCAN+U gap changes by −13 meV when squeezed and by +20 meV when stretched, so dE/d ln V is 0.85 eV and dE/dP is −6.9 meV per GPa.", "The least direct gap changes by −18 meV when squeezed and by +20 meV when stretched, so its dE/d ln V is 0.94 eV and its dE/dP is −7.7 meV per GPa.", "The integral of the spin density's size, which is 1.36 μB per atom, changes by −0.13% when squeezed and by +0.12% when stretched, so d ln m/d ln V is 0.06.", "A slope of under 1 eV in the volume is within the method's error, so even its sign is unsure.", "The remaining notes are on the crystal's structure and ground state.", "Another structure of this formula, one from the Materials Project in space group C2/m, lies 12 meV per atom below the crystal.", "In rougher runs, whose k-points may differ, another magnetic order lies only 1.9 meV per Fe above the one that is given, and has a gap in r²SCAN+U that is about 0.5 eV narrower.", "In its magnetic order, a distortion shifts atoms by up to 0.04 Å, which is averaged out in the structure that is given."]}, "run_times": {"this_property": ["r²SCAN+U relaxation in a fixed cell, 8 runs (36 atoms, 120 k-points, spin-polarised): from 83 s (2 steps) to 3.6 min (5 steps) on 16 vCPUs (Intel Xeon), summing to 20 min.", "r²SCAN+U single point with band energies, 3 runs (36 atoms, 120 k-points, bands at 31 k-points, spin-polarised): 47 s to 1.7 min each on 16 vCPUs (Intel Xeon), summing to 3.8 min.", "Together these used 6.4 vCPU-hours."]}}